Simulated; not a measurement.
{"formula": "Ca2YbNbO6", "space_group": "Pc", "property": "magnetic ordering temperature, exchange couplings and magnons", "method": {"name": "r²SCAN fit to collinear orders' energies, with a classical Monte Carlo", "program": "The DFT code and UppASD 6.0.2", "known_error": "Our tests had too few crystals with such spins to give its error."}, "notes": ["These values belong to the calculated collinear order, which may well not be the real one, and another order would have others.", "The couplings are from the energies of collinear orders, with the relaxed crystal held. 17 runs were made, in cells of up to 40 atoms. The k-meshes have 36 to 72 points.", "The Curie–Weiss temperature is much rougher than an ordering temperature, and can have the wrong sign where couplings compete.", "With the same couplings, quantum spins S would have mean-field and Curie–Weiss temperatures (S + 1)/S times as large as these classical ones.", "The remaining notes are on the crystal's structure and ground state.", "r²SCAN binds trivalent Yb too weakly, by about 0.6 eV for each Yb atom beyond its usual error, and divalent YbCl₂ by 0.4, in our tests against measurement. It also puts Yb's filled 4f levels too high, which narrows the gap of a compound of divalent Yb or closes it.", "Beside the open 4f shell of trivalent Ce, Eu or Yb, the gap in r²SCAN usually opens at the 4f levels, and was 4 to 8 times too narrow in our tests on five oxides.", "With spin–orbit coupling a gap in r²SCAN is usually too narrow, so it needn't be nearer the real one than the gap without.", "r²SCAN can choose the wrong magnetic order, or give one to a crystal that really has none."], "caution": "The crystal's structure or ground state is in some doubt; see the notes after the results.", "values": {"curie_temperature_K": null}, "structure": {"cell": {"a": 5.531, "b": 5.8, "c": 9.739, "beta": 123.97}, "sites": [["Ca", "2a", 0, 0.2003, 0], ["Ca", "2a", 0.2343, 0.256, 0.7483], ["Yb", "2a", 0.4549, 0.2993, 0.4786], ["Nb", "2a", 0.7411, 0.2375, 0.2555], ["O", "2a", 0.0197, 0.5011, 0.3492], ["O", "2a", 0.1002, 0.0557, 0.3265], ["O", "2a", 0.3973, 0.394, 0.2234], ["O", "2a", 0.5294, 0.0683, 0.6828], ["O", "2a", 0.6288, 0.3283, 0.033], ["O", "2a", 0.8326, 0.1736, 0.4882]], "relaxed_in": "r²SCAN", "starting_structure": "a guess, made by putting other elements into another crystal's structure, and relaxing or resizing it with learned potentials"}, "ground_state": {"method": "r²SCAN", "program": "dft", "energy_above_hull_meV_per_atom": 36, "magnetic_order": "ferromagnetic", "kind_of_order_is_decided_in_this_method": false}, "notes_on_the_results": {"notes": ["Because of the f moments of Yb, none of the figures below is given as a value.", "They are fitted to E = −Σ J e·e over pairs of unit vectors, so a positive J favours parallel spins. There are 7 couplings, out to 8.0 Å, which take in those of longer bonds. The fit has no separate term for one bond within that reach, at 8.01 Å, so its coupling is either missing or taken in by others. The fit misses the energies by 0.00 meV per spin, where those energies span 0.26 meV per spin. The spins are Yb 1.0 μB, by the orders' net moments. Spin–orbit coupling is left out, and the functional describes the f moments of Yb badly, so what follows may be far from the truth.", "The chief couplings in meV, each with the first atom's number of such neighbours: Yb–Yb +0.03 (2 at 5.40 Å), +0.06 (2 at 5.44 Å), +0.06 (2 at 5.53 Å), 0.00 (2 at 5.80 Å), +0.01 (2 at 5.98 Å), +0.01 (2 at 6.02 Å), 0.00 (2 at 8.01 Å).", "All of one atom's couplings add up to: Yb +0.33 meV.", "In the model this order is stable against every small turn, so no spiral, canting or other order lies lower.", "In a classical Monte Carlo (UppASD) it orders at 0.92 K, against 1.3 K in mean field. The Curie–Weiss temperature is +1.3 K for these classical spins.", "Magnons, by UppASD's linear spin-wave theory without anisotropy: their band is 1.0 meV wide, and the stiffness D of ħω = Dq² is 2.9 meV Å², the geometric mean of three principal values that run from 1.3 to 5.6. That is an exchange stiffness A of 0.01 pJ/m.", "The remaining notes are on the crystal's structure and ground state.", "The magnetic order is undecided, since the lowest states are too close to rank with confidence."]}, "run_times": {"this_property": ["r²SCAN single point, 17 runs (spin-polarised): from 17 s (20 atoms, 72 k-points) to 1.7 min (40 atoms, 36 k-points) on 16 vCPUs, summing to 15 min.", "UppASD, classical Heisenberg Monte Carlo temperature scan with the model's ground state and spin waves (2 spins and 14 couplings per cell, supercells of some thousands of spins): 21 s on 16 vCPUs (AMD EPYC).", "Together these used 4.1 vCPU-hours."]}}